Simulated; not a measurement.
{"material": "amorphous SiO₂/largely crystalline HfO₂ with an oxide layer of 50% Pm and 50% Zr, at 3.6×10¹⁴ cations/cm²", "family": "thinner and thicker dipole layers between amorphous silica and largely crystalline hafnia", "design": {"dopant": "Pm", "codopant": "Zr", "share": 50, "cations": 4}, "added_cations_1e14_per_cm2": {"Pm": 1.81, "Zr": 1.81}, "method": "Learned potentials made this structure. NEP89 quenched the two films, and PET-MAD relaxed them, and then, with every mass set to 25 u, melted the middle of the stack at 5000 K, held it at 3200 K for 4.5 ps, cooled it to 1400 K in 9 ps and then to 100 K, and relaxed it. r²SCAN in our DFT code at 500 eV (PAW, Γ point, dipole correction) then relaxed it for up to 12 steps, towards 0.12 eV/Å. Atoms tagged 0 stayed where the potentials put them, and those tagged 2 moved as one body. The undoped stacks' and crystalline oxides' values were calculated beforehand in our DFT code, with the same PAW files. A threshold shift is the vacuum step of a blank, which is the same stack with a layer of HfO₂, less this stack's. The learned potential is poor for open 4f shells, so it melted La in place of Pm, and only the DFT relaxation tells the two apart. There Pm is trivalent, with its 4f electrons held in the core, so their levels are left out of the gap. The blank's layer has as many cations as this one. What HSE06 adds to the blank is taken from a blank with eight. No cell was tested for whether bonds still join the silica to the hafnia.", "check_against_measurements": "At this dose the method failed its check. With La, Al and Y, mean shifts from the blank were 0.165 V off, where predicting no shift gives 0.166, though the three came out in the measured order. From the stack with no layer, which wasn't the check's zero, they were 0.05 V off. The measured values were interpolated or scaled from other doses, and the other elements and quantities are unchecked at this one. No measured shift was compared for Pm. No measured shift was compared for Zr.", "limits": "There is no silicon channel, gate metal or fixed charge, and the layer was put at the interface by hand. The potentials have no explicit long-range electrostatics. PET-MAD's energies favour large dipoles more than r²SCAN's do, so it probably exaggerates differences between layers. The slab's free faces can set its gap. The melt's height is fixed by an assumed volume for each oxide, which the added thickness mostly repeats.", "note": "This is one small glass. Its step scatters from glass to glass by 0.6 to 1.2 V, depending on the layer, so only the mean of many is a prediction. A state's shares are as our DFT code divides it among the atoms, and another division would give other shares.", "caution": "Some of these results are doubtful; see the notes after them.", "zero_of_the_shifts": "The blank only adds HfO₂ to HfO₂, which should shift nothing, yet its vacuum step lies 0.21 ± 0.05 V from that of the stack with no layer, for an unknown cause. So the zero of these shifts is unsure by about that much, and those from the blank were mostly more negative than the measured ones.", "threshold_shift_of_all_cells_V": {"mean": -0.258, "standard_error": 0.069, "cells": 127, "mean_from_the_stack_with_no_layer": -0.045}, "r2SCAN": {"vacuum_step_hafnia_less_silica_eV": -1.045, "slab_gap_eV": 4.499, "highest_filled_state_shares": {"O": 0.95, "Si": 0.02, "Hf": 0.02, "Zr": 0.01, "Pm": 0.01}, "lowest_empty_state_shares": {"O": 0.39, "Si": 0.01, "Hf": 0.35, "Zr": 0.18, "Pm": 0.07}, "threshold_shift_V": -0.128, "largest_force_left_eV_per_angstrom": 0.286, "dopants": {"Pm": {"effective_coordination_number": 5.28, "oxygen_bond_angstrom": 2.366, "share_of_its_oxygens_on_Si": 0.42, "share_of_its_oxygens_on_Hf": 0.67}, "Zr": {"effective_coordination_number": 5.45, "oxygen_bond_angstrom": 2.087, "share_of_its_oxygens_on_Si": 0.33, "share_of_its_oxygens_on_Hf": 0.75}}, "Si_O_Si_bridges": 41, "oxygens_on_one_Si": 14, "O_O_bonds": 0}, "structure_from_the_learned_potentials": {"cell_angstrom": [10.5, 10.5, 28.0], "elements": "O Si O Si O O O Si O O Si Si O O Si Si O Si O Si O O O O O O Si O O Si Si O Si O O O O O O O O O Si O Si Si Si Si O O O O O O O O Si Si O O O O Si Si O O Si O O O O Si O O Hf O Hf O O O O O O O Hf Hf O Hf O O O O O O O O O O O Hf O Hf O O O Hf Hf O Hf O Hf O O O O Hf O O O O O Hf Hf Hf O Hf O Hf O O O O O Hf Hf O Hf Hf Hf O Hf O Hf O O Zr Zr Pm O O Pm O O O O", "tags": "10011010111001110001011000111001110010000001100101111000100010110011111012112111111111122212211122222221211122212221212122211111222121122221112211111111111", "positions_angstrom": [[1.361, 6.561, 15.785], [8.084, 5.656, 6.61], [2.458, 1.23, 7.806], [2.607, 3.544, 11.242], [4.126, 6.36, 9.997], [4.621, 7.228, 5.515], [2.375, 2.672, 9.92], [8.967, 0.831, 7.194], [1.75, 9.018, 15.074], [7.2, 10.45, 10.716], [6.796, 2.665, 14.0], [7.81, 8.662, 6.812], [7.625, 8.585, 8.445], [6.312, 8.087, 10.678], [2.921, 6.389, 11.094], [6.676, 9.31, 9.675], [8.011, 5.58, 8.239], [2.859, 3.557, 5.777], [8.404, 7.239, 6.283], [7.072, 7.016, 11.678], [5.014, 1.647, 7.253], [0.609, 5.324, 13.428], [1.824, 3.067, 12.576], [6.356, 9.006, 6.18], [0.539, 3.223, 7.975], [4.599, 8.04, 7.979], [7.147, 1.572, 11.077], [2.992, 4.78, 14.261], [7.754, 7.637, 13.034], [5.016, 5.669, 5.929], [3.93, 6.607, 8.405], [9.256, 8.424, 9.984], [1.23, 7.421, 9.201], [2.074, 5.022, 10.88], [9.648, 1.973, 6.246], [4.716, 5.544, 7.507], [0.071, 0.007, 10.95], [10.43, 6.488, 8.963], [6.643, 5.344, 5.845], [5.637, 10.237, 8.768], [2.336, 6.854, 8.163], [2.965, 3.714, 7.389], [6.07, 1.26, 8.4], [8.736, 1.798, 11.353], [8.852, 8.665, 13.697], [10.417, 3.417, 6.456], [4.815, 8.59, 6.449], [5.678, 0.501, 15.875], [9.85, 0.458, 8.489], [0.066, 1.293, 13.291], [10.217, 7.753, 13.632], [4.152, 3.721, 11.688], [1.799, 7.472, 10.738], [3.967, 4.629, 5.182], [7.546, 1.38, 7.753], [0.984, 8.976, 9.054], [9.694, 0.699, 12.12], [3.644, 0.997, 6.664], [3.87, 9.921, 6.234], [9.304, 4.615, 6.225], [6.514, 2.262, 12.416], [1.226, 3.705, 5.474], [8.858, 6.773, 9.342], [1.593, 4.084, 13.837], [8.76, 9.914, 6.407], [3.258, 1.998, 5.418], [10.188, 9.749, 9.586], [8.817, 10.012, 12.839], [6.259, 2.12, 9.798], [0.939, 3.36, 15.116], [4.786, 9.685, 15.643], [2.073, 2.758, 8.341], [1.391, 5.004, 18.746], [3.245, 8.984, 20.996], [8.488, 3.667, 17.661], [8.469, 7.634, 19.132], [1.492, 7.87, 21.281], [1.436, 7.538, 19.036], [3.405, 7.326, 17.172], [2.841, 9.772, 17.81], [6.509, 1.223, 14.708], [9.986, 4.861, 16.939], [5.05, 10.344, 18.861], [4.986, 2.448, 19.061], [3.345, 1.109, 18.439], [3.255, 6.001, 18.685], [5.094, 5.059, 18.802], [10.243, 10.457, 22.384], [8.492, 4.055, 22.81], [4.991, 4.054, 22.818], [2.238, 1.787, 16.825], [8.494, 1.249, 22.759], [1.495, 9.309, 22.808], [6.676, 7.774, 17.252], [8.158, 3.47, 14.353], [1.49, 2.124, 19.124], [10.242, 8.985, 20.995], [8.492, 9.307, 22.81], [4.992, 6.497, 22.761], [3.244, 5.204, 22.386], [10.24, 1.207, 20.8], [3.245, 10.454, 22.387], [1.49, 6.499, 22.753], [8.535, 2.336, 19.226], [1.489, 1.25, 22.757], [10.164, 0.998, 18.705], [10.193, 6.242, 18.691], [10.037, 2.276, 17.166], [6.743, 10.455, 22.387], [3.245, 3.735, 20.996], [8.491, 2.619, 21.284], [5.585, 3.682, 14.514], [6.739, 3.736, 20.997], [3.244, 1.208, 20.804], [4.993, 9.306, 22.814], [5.253, 3.644, 17.292], [6.737, 6.458, 20.805], [4.722, 1.581, 16.695], [6.74, 8.986, 20.994], [0.108, 10.028, 17.357], [10.242, 6.457, 20.8], [8.491, 7.87, 21.284], [6.741, 5.204, 22.388], [1.482, 8.336, 17.031], [8.482, 5.088, 19.073], [8.431, 8.885, 17.312], [8.442, 10.343, 18.792], [4.797, 8.808, 17.518], [1.496, 4.057, 22.81], [3.244, 6.458, 20.803], [4.996, 1.248, 22.763], [6.91, 4.942, 17.024], [8.494, 6.496, 22.754], [4.671, 4.86, 13.166], [6.751, 6.318, 18.687], [10.244, 3.733, 20.995], [4.993, 7.868, 21.285], [1.494, 2.619, 21.283], [10.244, 5.205, 22.383], [9.994, 7.539, 17.143], [6.722, 1.015, 18.7], [6.962, 2.445, 17.26], [4.992, 2.618, 21.287], [6.741, 1.21, 20.803], [3.379, 6.66, 12.62], [1.636, 7.236, 14.054], [1.375, 3.584, 17.188], [0.827, 0.788, 15.265], [6.793, 10.367, 16.941], [8.185, 6.277, 10.733], [9.25, 5.474, 14.745], [4.982, 7.538, 19.198], [8.574, 8.934, 15.262], [6.106, 5.915, 12.326], [3.314, 4.331, 17.21]]}, "structure_after_r2SCAN": {"cell_angstrom": [10.5, 10.5, 28.0], "elements": "O Si O Si O O O Si O O Si Si O O Si Si O Si O Si O O O O O O Si O O Si Si O Si O O O O O O O O O Si O Si Si Si Si O O O O O O O O Si Si O O O O Si Si O O Si O O O O Si O O Hf O Hf O O O O O O O Hf Hf O Hf O O O O O O O O O O O Hf O Hf O O O Hf Hf O Hf O Hf O O O O Hf O O O O O Hf Hf Hf O Hf O Hf O O O O O Hf Hf O Hf Hf Hf O Hf O Hf O O Zr Zr Pm O O Pm O O O O", "tags": "10011010111001110001011000111001110010000001100101111000100010110011111012112111111111122212211122222221211122212221212122211111222121122221112211111111111", "positions_angstrom": [[1.069, 6.258, 15.352], [8.084, 5.656, 6.61], [2.458, 1.23, 7.806], [2.68, 3.411, 11.182], [4.132, 6.331, 9.982], [4.621, 7.228, 5.515], [2.442, 2.541, 9.875], [8.967, 0.831, 7.194], [1.367, 8.752, 14.81], [7.103, 10.352, 10.786], [6.676, 2.276, 14.089], [7.81, 8.662, 6.812], [7.625, 8.585, 8.445], [6.173, 7.992, 10.544], [2.924, 6.246, 11.056], [6.62, 9.269, 9.666], [8.011, 5.58, 8.239], [2.859, 3.557, 5.777], [8.404, 7.239, 6.283], [6.924, 6.967, 11.596], [5.014, 1.647, 7.253], [0.69, 5.105, 13.118], [1.894, 2.843, 12.458], [6.356, 9.006, 6.18], [0.539, 3.223, 7.975], [4.599, 8.04, 7.979], [7.135, 1.484, 11.067], [3.033, 4.427, 14.191], [7.446, 7.806, 12.871], [5.016, 5.669, 5.929], [3.93, 6.607, 8.405], [9.261, 8.438, 9.988], [1.228, 7.417, 9.208], [2.135, 4.872, 10.753], [9.648, 1.973, 6.246], [4.716, 5.544, 7.507], [0.168, 0.02, 10.908], [10.43, 6.488, 8.963], [6.643, 5.344, 5.845], [5.637, 10.237, 8.768], [2.336, 6.854, 8.163], [2.965, 3.714, 7.389], [6.07, 1.26, 8.4], [8.733, 1.691, 11.201], [8.731, 8.51, 13.515], [10.417, 3.417, 6.456], [4.815, 8.59, 6.449], [5.353, -0.055, 15.548], [9.85, 0.458, 8.489], [-0.033, 1.391, 13.227], [9.911, 7.381, 13.352], [4.224, 3.623, 11.62], [1.774, 7.35, 10.765], [3.967, 4.629, 5.182], [7.546, 1.38, 7.753], [0.984, 8.976, 9.054], [9.731, 0.694, 12.037], [3.644, 0.997, 6.664], [3.87, 9.921, 6.234], [9.304, 4.615, 6.225], [6.609, 2.185, 12.442], [1.226, 3.705, 5.474], [8.852, 6.784, 9.343], [1.606, 3.862, 13.695], [8.76, 9.914, 6.407], [3.258, 1.998, 5.418], [10.197, 9.754, 9.577], [9.014, 9.906, 12.78], [6.253, 2.081, 9.815], [0.733, 3.316, 14.939], [4.515, 9.099, 15.287], [2.073, 2.758, 8.341], [1.087, 4.471, 18.527], [2.884, 8.396, 20.663], [8.11, 3.104, 17.138], [8.158, 7.072, 18.812], [1.132, 7.282, 20.948], [1.032, 7.015, 18.681], [3.054, 6.769, 16.852], [2.524, 9.202, 17.473], [6.217, 0.741, 14.441], [9.776, 4.274, 16.773], [4.7, 9.769, 18.516], [4.603, 1.86, 18.73], [2.999, 0.544, 18.067], [2.936, 5.438, 18.368], [4.75, 4.49, 18.488], [9.883, 9.869, 22.051], [8.132, 3.467, 22.477], [4.63, 3.466, 22.484], [1.844, 1.197, 16.453], [8.134, 0.661, 22.426], [1.135, 8.721, 22.475], [6.371, 7.239, 16.918], [7.999, 2.944, 14.776], [1.127, 1.569, 18.785], [9.882, 8.397, 20.662], [8.131, 8.719, 22.477], [4.632, 5.91, 22.427], [2.884, 4.616, 22.053], [9.88, 0.62, 20.466], [2.884, 9.866, 22.054], [1.129, 5.911, 22.42], [8.183, 1.813, 18.843], [1.128, 0.662, 22.423], [9.766, 0.458, 18.413], [9.825, 5.664, 18.379], [9.685, 1.66, 16.788], [6.383, 9.867, 22.053], [2.885, 3.147, 20.662], [8.131, 2.031, 20.951], [5.432, 3.286, 14.519], [6.378, 3.148, 20.664], [2.884, 0.62, 20.471], [4.633, 8.718, 22.48], [4.887, 3.121, 16.928], [6.377, 5.87, 20.471], [4.354, 0.997, 16.35], [6.38, 8.398, 20.661], [-0.242, 9.417, 17.195], [9.882, 5.869, 20.467], [8.131, 7.282, 20.951], [6.381, 4.616, 22.055], [1.131, 7.846, 16.752], [8.116, 4.51, 18.654], [8.11, 8.372, 17.038], [8.066, 9.786, 18.522], [4.461, 8.231, 17.18], [1.135, 3.469, 22.477], [2.884, 5.87, 20.469], [4.636, 0.661, 22.429], [6.504, 4.427, 16.716], [8.134, 5.908, 22.421], [4.702, 4.647, 13.176], [6.419, 5.742, 18.342], [9.884, 3.145, 20.662], [4.632, 7.28, 20.952], [1.134, 2.031, 20.95], [9.883, 4.617, 22.05], [9.558, 6.876, 16.7], [6.342, 0.469, 18.383], [6.548, 1.894, 16.958], [4.632, 2.03, 20.954], [6.381, 0.622, 20.469], [3.328, 6.441, 12.604], [1.417, 7.107, 13.655], [1.052, 3.005, 17.009], [0.272, 0.31, 15.088], [6.471, 9.831, 16.627], [8.129, 6.294, 10.711], [9.547, 5.13, 14.689], [4.636, 6.97, 18.856], [8.571, 8.866, 15.08], [6.068, 5.803, 12.294], [2.947, 3.763, 16.943]]}, "notes_on_the_results": {"known_limit": "Where our DFT code holds a lanthanide's 4f shell in the core, it uses pslibrary's PAW files with an added f projector. That projector was set by agreement with VASP, so a repeat in VASP isn't wholly independent. "}, "run_times": ["melt and quench of 2 cells with the learned potential PET-MAD, 64 runs (155 atoms): 2,363 to 4,359 s each on 4 vCPUs (AMD EPYC, Intel Xeon).", "r²SCAN relaxation in our DFT code, 127 runs (155 atoms): 109 to 729 s each on 16 vCPUs (AMD EPYC, Intel Xeon).", "HSE06 single point in our DFT code, 4 runs (155 atoms): 402 to 594 s each on 16 vCPUs (AMD EPYC)."]}